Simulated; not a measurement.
{"formula": "Mn4OF6", "space_group": "P4_2/nmc", "property": "lattice thermal conductivity", "of": {"temperature_K": 600}, "method": {"name": "the phonons' Boltzmann equation with three-phonon, four-phonon and isotope scattering but none by spins, and wave-like tunnelling between branches, on forces from r²SCAN+U", "program": "The DFT code, phono3py 4.13 and FourPhonon 1.3, with our own scripts for the force constants", "known_error": "In our tests near 300 K, some in PBEsol, crystals that were too anharmonic for this method or had imaginary modes came out at 0.3 to 4 times the measured value."}, "notes": ["The crystal is taken as perfectly ordered, and any mixing of its elements on one kind of site, as in a solid solution, would usually lower the conductivity, and greatly if their masses differ widely.", "An element's sites are numbered in the order in which the structure lists them.", "Wavevectors q are in the reciprocal axes of the conventional cell.", "The remaining notes are on the crystal's structure and ground state.", "In our tests on five chlorides and bromides, the gap in r²SCAN with a U was up to 1.5 eV too narrow. We have tested no fluoride, whose gap may be several eV too narrow.", "r²SCAN+U can choose the wrong magnetic order, or give one to a crystal that really has none."], "caution": "Some of these results are doubtful; see the notes after them.", "values": {"conductivity_W_per_m_K": null}, "structure": {"origin_choice": 2, "cell": {"a": 7.169, "c": 5.151}, "sites": [["Mn", "8g", 0.25, 0.0003, 0.0557], ["O", "2a", 0.75, 0.25, 0.75], ["F", "4d", 0.25, 0.25, 0.3325], ["F", "8f", 0.5409, 0.4591, 0.25]], "relaxed_in": "r²SCAN+U (U = 1.7 eV on Mn)", "starting_structure": "a calculated one from the Materials Project"}, "ground_state": {"method": "r²SCAN+U", "program": "dft", "energy_above_hull_meV_per_atom": 4, "magnetic_order": "antiferromagnetic"}, "notes_on_the_results": {"notes": ["The conductivity isn't settled, since at 600 K the calculated widths of its phonons are on average 22.0% of their frequencies, counting none as over 100%, and we trust this perturbation theory only up to 8%. The fitted force constants give no imaginary phonon.", "The solution itself came to 1.47 W/(m K), as a mean over directions. That and the figures below may be far off, and count as no values. In our tests, crystals that were too anharmonic mostly came out at 0.4 to 0.9 times their measured conductivities, but CuI at 4 times. The force constants were fitted to the forces in 62 randomly displaced supercells, with Born charges found by perturbation theory with PBEsol+U, on the crystal as relaxed in that, with a U of 3.9 eV on Mn.", "By direction, the solution came to 1.47 W/(m K) in the plane of a and b, and 1.48 along c.", "The forces are those of the antiferromagnetic state that was calculated, at 0 K. Its spins then have less symmetry than the crystal, so the fit averages the force constants over their domains, and misses the harmonic forces by 0.4%. Heat that the spins carry is left out, and so is their scattering of phonons. That scattering would lower the lattice's part, above all where the spins are disordered. In our test at 300 K, MnF₂, MnO and MnTe, and NiO and Fe₂O₃ with a U, came out at 0.7 to 1.4 times their measured conductivities, but Cr₂O₃ at 3.4 times.", "The heat capacity is 3.32 MJ/(m³ K). In displacements as large as classical thermal motion's, the cubic forces are 28% of the harmonic ones. The strongest bonds set that figure, which says little of a loosely held atom. Over all the modes, most of which carry little heat, the phonons' widths are on average 22.0% of their frequencies. Four-phonon collisions make 24% of the scattering of those that carry the heat.", "Half of the heat is carried by phonons below 56 cm⁻¹, and nine tenths below 258, in a spectrum that reaches 548. Half is carried by free paths of over 4.8 nm, in modes that hold 0.46% of the heat capacity. Half is carried by phonons that are faster than 2.9 km/s, and half by those that live longer than 1.1 ps. These medians follow whichever modes still carry the heat, so more scattering can raise them.", "By frequency, in steps of 50 cm⁻¹ from zero, the shares of the heat are 39, 34, 7, 5, 3, 3, 2 and 2%, with 4% above 400. By branch, counted from the lowest at each wavevector, the first 6 carry 20, 32, 19, 3, 0 and 0%, and the other 60 together 26%.", "These are the 8 modes with the largest shares of the heat on this mesh of 225 wavevectors, each with its number of equivalent wavevectors, its frequency, speed and lifetime, and their joint share: branch 2 at q = (1/5, 0, 0), ×4, 30 cm⁻¹, 3.1 km/s, 12 ps, 10.5%; branch 2 at q = (1/5, 0, 1/9), ×8, 37 cm⁻¹, 3.0 km/s, 4.8 ps, 6.5%; branch 3 at q = (1/5, 0, 0), ×4, 56 cm⁻¹, 5.8 km/s, 2.0 ps, 6.3%; branch 1 at q = (1/5, 0, 1/9), ×8, 36 cm⁻¹, 3.0 km/s, 4.0 ps, 5.2%; branch 3 at q = (1/5, 0, 1/9), ×8, 69 cm⁻¹, 5.6 km/s, 0.91 ps, 4.3%; branch 3 at q = (0, 0, 1/9), ×2, 45 cm⁻¹, 6.1 km/s, 2.9 ps, 3.5%; branch 1 at q = (1/5, 0, 0), ×4, 27 cm⁻¹, 3.0 km/s, 3.8 ps, 3.2%; branch 3 at q = (1/5, 1/5, 0), ×4, 82 cm⁻¹, 5.9 km/s, 1.0 ps, 2.7%. The modes nearest Γ also stand for the longer waves that the mesh misses, so their shares, and those of the lowest frequencies, depend on the mesh. The four-phonon rates are sampled at random, so the lifetime and share of a mode that is scattered mostly that way can be far off.", "It would be 14% higher without four-phonon scattering, the same with one isotope of each element, and the same by relaxation times, which treat every collision as resisting the flow. Tunnelling between modes gives 60% of it, or 0.88 W/(m K), which is left out of the shares of the heat above. Our own correction for the longest sound waves, which phono3py's mesh samples poorly, gives 8% of the conductivity. In grains of 100 nm, whose walls scatter every phonon, it is 1.42 W/(m K), or 97% as much. That includes 0.88 W/(m K) of tunnelling, which was calculated again with the walls' scattering added to the modes' widths. Of the heat in those grains, tunnelling aside, half is carried below 60 cm⁻¹ and nine tenths below 277, and the lowest three branches carry 67%. With tunnelling, the conductivity within such a grain is 1.41 W/(m K) along a, 1.41 along b and 1.44 along c. Tunnelling isn't calculated again for the mean values without four-phonon scattering and with one isotope of each element, but is held at 0.88 W/(m K).", "By the fitted force constants, the lowest optical mode at Γ is 89 cm⁻¹, with 73% of its kinetic energy on Mn and 27% on F (27% on F2); and the lowest mode of the waves that double the cell, at M, is 59 cm⁻¹, moving the atoms mostly perpendicular to c, with 65% of its kinetic energy on F (34% on F1 and 30% on F2) and 35% on Mn. A mode can be low because its atoms are heavy, so these shares needn't show which atom is held most loosely.", "At 600 K its phonons are strongly damped. Heat then also shifts their frequencies, which is left out, and can change the value by a third or more.", "A separate calculation of its harmonic spectrum, by frozen waves, found no imaginary mode at its own wavevectors.", "The remaining notes are on the crystal's structure and ground state.", "Learned potentials relaxed some other structures of this formula and put them higher, and DFT didn't calculate them, so one may still be lower.", "In its magnetic order, a distortion shifts atoms by up to 0.02 Å, which is averaged out in the structure that is given."]}, "run_times": {"this_property": ["Drawing of randomly displaced supercells: 2 s on 4 vCPUs (Intel Xeon).", "r²SCAN+U single point, 66 runs (spin-polarised): from 11 s (66 atoms, 6 k-points) to 72 s (110 atoms, 2×2×2 k-mesh) on 16 vCPUs (AMD EPYC), summing to 35 min.", "PBEsol+U single point (22 atoms, 48 k-points, spin-polarised): 24 s on 4 vCPUs (AMD EPYC).", "PBEsol+U single point (22 atoms, 144 k-points, spin-polarised): 15 s on 16 vCPUs (AMD EPYC).", "PBEsol+U relaxation (22 atoms, 48 k-points, spin-polarised, 5 steps): 17 s on 16 vCPUs (AMD EPYC).", "PBEsol+U single point with band energies, 2 runs (22 atoms, 144 k-points, spin-polarised): 19 s (bands at 18 k-points) and 29 s (bands at 67 k-points) on 16 vCPUs (AMD EPYC).", "PBEsol+U DFPT permittivity and Born charges with their ground state (22 atoms, 54 k-points, further k-points of its own for the field's response, spin-polarised): 49 s on 16 vCPUs (AMD EPYC).", "phono3py and FourPhonon, phonon Boltzmann transport with three-phonon scattering and randomly sampled four-phonon processes, after a fit of force constants to given forces (22 atoms, 225 three-phonon q-points): 2.6 min on 16 vCPUs (AMD EPYC).", "Together these used 11 vCPU-hours."]}}